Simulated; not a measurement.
{"series": "Capture at the levels of Sn_Ge–v_Ge in SiGe, ordered as zinc blende (the real alloy is random)", "what_changes": "the charge", "about": "These values are gathered from the members' own records, and the series may have further members that aren't given here. A pair of members is compared in the methods that have both. The methods disagree on it if two put it in opposite orders, each by more than any stated margin, and it's otherwise too close to tell if one is within that margin. Signs are counted likewise. A percentage is null where the mean size is within the margin. Agreement between methods doesn't show that they're right.", "quantities": [{"quantity": "the level above the valence band, in eV", "methods_and_checks": ["DFT, in supercells of 120 to 224 sites, with the screened hybrid HSE06, r²SCAN with 1/ε∞ of exact exchange (DD-r²SCAN), the middle-range hybrid HISS and plain r²SCAN. Each has its own band edges and its own curves, along the line between the two charges' minima. A small v is a vacancy. HSE06's levels passed their lab check, missing 55 measured ones, mostly in Si, Ge and GaN, by 0.13 eV on average (10% of the gap), while HISS's and r²SCAN's failed it. HSE06's differences within a host missed by 0.14 eV, nearly their own mean size, its only three in oxides were about 0.4 eV too shallow, and no gate oxide or silicon nitride was checked."], "members": [{"member": "(0/-1)", "note": "Its own record has further notes. The search for starts, in HSE06 or r²SCAN, met a state well under its own lowest Sn_Ge–v_Ge(0), at this charge or another, in which the host had rearranged further or another defect had formed. That state wasn't taken as a start. The search for starts, in HSE06 or r²SCAN, met a state well under its own lowest Sn_Ge–v_Ge(-1), at this charge or another, in which the host had rearranged further or another defect had formed. That state wasn't taken as a start.", "HSE06": 0.49, "DD-r²SCAN": 0.45, "HISS": 0.62, "r²SCAN": 0.31}, {"member": "(-1/-2)", "note": "Its own record has further notes. The search for starts, in HSE06 or r²SCAN, met a state well under its own lowest Sn_Ge–v_Ge(-1), at this charge or another, in which the host had rearranged further or another defect had formed. That state wasn't taken as a start. The search for starts, in HSE06 or r²SCAN, met a state well under its own lowest Sn_Ge–v_Ge(-2), at this charge or another, in which the host had rearranged further or another defect had formed. That state wasn't taken as a start.", "HSE06": 0.99, "DD-r²SCAN": 0.95, "HISS": 1.23, "r²SCAN": 0.77}], "agreement": {"margin": 0.03, "all methods": {"on_each_member's_sign": {"agree": 2, "disagree": 0}, "on_each_pair's_order": {"disagree": 0}}, "DD-r²SCAN against HSE06": {"on_each_member's_sign": {"agree": 2, "disagree": 0}, "on_each_pair's_order": {"disagree": 0}, "mean_difference": -0.04, "mean_absolute_difference_as_percent_of_the_mean_size": 5.4, "mean_absolute_difference_in_changes_between_members_as_percent_of_their_mean_size": 0.0}, "HISS against HSE06": {"on_each_member's_sign": {"agree": 2, "disagree": 0}, "on_each_pair's_order": {"disagree": 0}, "mean_difference": 0.185, "mean_absolute_difference_as_percent_of_the_mean_size": 25.0, "mean_absolute_difference_in_changes_between_members_as_percent_of_their_mean_size": 22.0}, "r²SCAN against HSE06": {"on_each_member's_sign": {"agree": 2, "disagree": 0}, "on_each_pair's_order": {"disagree": 0}, "mean_difference": -0.2, "mean_absolute_difference_as_percent_of_the_mean_size": 27.0, "mean_absolute_difference_in_changes_between_members_as_percent_of_their_mean_size": 8.0}}}, {"quantity": "the mean of the two charges' relaxation energies, in eV", "methods_and_checks": ["DFT, in supercells of 120 to 224 sites, with the screened hybrid HSE06, r²SCAN with 1/ε∞ of exact exchange (DD-r²SCAN), the middle-range hybrid HISS and plain r²SCAN. Each has its own band edges and its own curves, along the line between the two charges' minima. A small v is a vacancy. These missed their lab check: 20 in HSE06, mostly in GaN, were too large by 0.17 eV on average (53% of their mean), as an offset and not a factor, though changes within a host were good to 28%."], "members": [{"member": "(0/-1)", "note": "Its own record has further notes.", "HSE06": 0.16, "DD-r²SCAN": 0.13, "HISS": 0.19, "r²SCAN": 0.09}, {"member": "(-1/-2)", "note": "Its own record has further notes.", "HSE06": 0.17, "DD-r²SCAN": 0.16, "HISS": 0.2, "r²SCAN": 0.13}], "agreement": {"margin": 0.03, "all methods": {"on_each_member's_sign": {"agree": 2, "disagree": 0}, "on_each_pair's_order": {"agree": 0, "disagree": 0}}, "DD-r²SCAN against HSE06": {"on_each_member's_sign": {"agree": 2, "disagree": 0}, "on_each_pair's_order": {"agree": 0, "disagree": 0}, "mean_difference": -0.02, "mean_absolute_difference_as_percent_of_the_mean_size": 12.1, "mean_absolute_difference_in_changes_between_members_as_percent_of_their_mean_size": null}, "HISS against HSE06": {"on_each_member's_sign": {"agree": 2, "disagree": 0}, "on_each_pair's_order": {"agree": 0, "disagree": 0}, "mean_difference": 0.03, "mean_absolute_difference_as_percent_of_the_mean_size": 18.2, "mean_absolute_difference_in_changes_between_members_as_percent_of_their_mean_size": null}, "r²SCAN against HSE06": {"on_each_member's_sign": {"agree": 2, "disagree": 0}, "on_each_pair's_order": {"agree": 0, "disagree": 0}, "mean_difference": -0.055, "mean_absolute_difference_as_percent_of_the_mean_size": 33.3, "mean_absolute_difference_in_changes_between_members_as_percent_of_their_mean_size": null}}}, {"quantity": "the classical barrier to capturing an electron, in eV, where the level is in the gap and the curves give one under 2.5", "methods_and_checks": ["DFT, in supercells of 120 to 224 sites, with the screened hybrid HSE06, r²SCAN with 1/ε∞ of exact exchange (DD-r²SCAN), the middle-range hybrid HISS and plain r²SCAN. Each has its own band edges and its own curves, along the line between the two charges' minima. A small v is a vacancy. These missed their lab check: half of 16 in HSE06 were 0.12 to 2.3 eV where the measured activation energy is under 0.09, so a high one doesn't show that the real capture is slow."], "members": [{"member": "(0/-1)", "note": "Its own record has further notes. HSE06's, DD-r²SCAN's and HISS's rest on an extended curve."}, {"member": "(-1/-2)", "note": "Its own record has further notes.", "HSE06": 0.01, "DD-r²SCAN": 0.0, "HISS": 0.01, "r²SCAN": 0.03}]}]}